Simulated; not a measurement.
{"formula": "CrTeSe4", "space_group": "C2/m", "property": "relaxed structure and formation energy", "method": {"name": "r²SCAN+rVV10", "program": "dft", "known_error": "On layered crystals in our tests, it missed measured formation enthalpies by 0.08 eV per atom and volumes by 1.9% on average. Its competing phases and elements may have used any of our builds. Put on one zero, their energies agreed within 0.13 meV per atom in nine of ten, but about one magnetic run in fifty ended in another state."}, "notes": ["A learned potential took the relaxation's first steps, and DFT finished it. No distortion of lower symmetry was looked for, except any that an order of spins or orbitals brings, so the crystal may be unstable against one.", "The values with spin–orbit coupling rest on a further run, with no atom moved and the spins started along c. All the others leave it out.", "The hull is built from a list of measured and predicted phases of these elements, in the same method. Most of those were relaxed by a learned potential and then loosely by DFT, which in a few left the potential's cell as it was.", "In our tests the cohesive energies of 22 transition metals missed by 0.4 eV per atom on average, and a compound carries its elements' errors in proportion.", "A label such as Se1 counts that element's sites, in the structure's order.", "r²SCAN+rVV10 can give a metal moments that are too large, or that the real one lacks, and can choose the wrong order."], "caution": "Some of these results are doubtful; see the notes after them.", "structure": {"cell": {"a": 13.38, "b": 3.734, "c": 6.553, "beta": 117.47}, "sites": [["Cr", "2a", 0, 0, 0], ["Te", "2d", 0, 0.5, 0.5], ["Se", "4i", 0.1307, 0, 0.8179], ["Se", "4i", 0.38, 0, 0.7372]], "relaxed_in": "r²SCAN+rVV10", "before_relaxation": {"source": "a calculated one from the Alexandria database", "space_group": "C2/m", "cell": {"a": 14.695, "b": 3.762, "c": 6.609, "beta": 114.49}, "sites": [["Cr", "2a", 0, 0, 0], ["Te", "2d", 0, 0.5, 0.5], ["Se", "4i", 0.1155, 0, 0.8059], ["Se", "4i", 0.3941, 0, 0.7567]]}}, "values": {"formation_energy_eV_per_atom": -0.335, "energy_above_hull_meV_per_atom": 19, "cohesive_energy_eV_per_atom": 3.18, "band_gap_eV": 0.0, "states_at_fermi_level_per_eV_per_atom": 0.15, "unenhanced_sommerfeld_coefficient_mJ_per_K2_per_mol_of_atoms": 0.35, "density_g_per_cm3": 5.67, "volume_Å3_per_atom": 24.2, "magnetic_order": "antiferromagnetic", "kind_of_order_is_decided_in_this_method": false, "net_moment_μB_per_formula_unit": 0.0, "formation_energy_with_spin_orbit_eV_per_atom": -0.33, "band_gap_with_spin_orbit_eV": 0.0, "states_at_fermi_level_with_spin_orbit_per_eV_per_atom": 0.17, "dimensions_of_bonding": 2, "is_polar": false, "nearest_neighbours_Å": {"Cr–Se": 2.53, "Te–Se": 2.7}, "neighbours": {"Cr": "6 Se (2 at 2.53 and 4 at 2.55 Å) [CrSe₆ octahedron, angles 86 to 94°]", "Te": "6 Se (2 at 2.70 and 4 at 2.74 Å) [TeSe₆ octahedron, angles 84 to 96°]", "Se1": "1 Cr at 2.53 Å and 2 Te at 2.74 Å", "Se2": "2 Cr at 2.55 Å and 1 Te at 2.70 Å"}, "shortest_distances_of_other_pairs_Å": {"Cr–Cr": 3.73}, "lowest_mixture_of_other_formulas": [{"formula": "TeSe2", "space_group": "C2", "share_of_atoms": 0.5, "formation_energy_eV_per_atom": -0.014, "structure_is_from": "the Materials Project"}, {"formula": "Cr2Se3", "space_group": "R-3", "share_of_atoms": 0.417, "formation_energy_eV_per_atom": -0.834, "structure_is_from": "the Materials Project"}, {"formula": "Se", "share_of_atoms": 0.083}], "energy_above_that_mixture_meV_per_atom": 19}, "notes_on_the_results": {"notes": ["The states at the Fermi level are averaged over about 0.1 eV. Its bands overlap so little that this average may be what gives it most of them, so they and the Sommerfeld coefficient are only rough.", "Through its 6 Se, Cr shares edges with 2 Cr and 4 Te. Through its 6 Se, Te shares edges with 4 Cr and 2 Te.", "The strongest bonds, judged by their lengths, form layers, and the shortest contact between those is Se–Se at 3.51 Å.", "The formation energy is relative to antiferromagnetic bcc Cr, trigonal Te and trigonal Se.", "Another structure of this formula, one from Alexandria in space group P2/m, lies 5 meV per atom below the crystal. That structure has a formation energy of −0.341 eV per atom and 23.9 Å³ per atom, and is listed with 6 atoms in its primitive cell. On its own mesh of k-points, that structure's gap is zero in r²SCAN+rVV10 (a full calculation may find another magnetic order, and a gap that differs by about 1 eV).", "The magnetic order is undecided, since the lowest states are too close to rank with confidence.", "It has no gap, as the valence and conduction bands overlap, by at least 0.04 eV.", "With spin–orbit coupling it has no gap, as the valence and conduction bands overlap by at least 0.08 eV. Without it there is none, as they overlap by at least 0.04 eV. The two overlaps come from different k-points, so a change in them needn't all be the coupling's.", "Its bands, in r²SCAN+rVV10, touch or overlap only slightly, and that functional can close a real gap."]}, "run_times": {"relaxation_and_ground_state": ["The learned potential PET-OMat, first guess at the structure, which DFT may not use (6 atoms): 12 s on 4 vCPUs (AMD EPYC).", "r²SCAN+rVV10 single point, 2 runs (6 atoms): 11 s (324 k-points, light settings) and 13 s (60 k-points, spin-polarised) on 4 vCPUs (AMD EPYC).", "r²SCAN+rVV10 single point, 19 runs (spin-polarised, light settings): from 9 s (6 atoms, 432 k-points) to 33 s (24 atoms, 100 k-points) on 16 vCPUs (AMD EPYC), summing to 4.2 min.", "r²SCAN+rVV10 relaxation, 4 runs (spin-polarised): from 15 s (6 atoms, 288 k-points, 5 steps) to 54 s (12 atoms, 324 k-points, 7 steps) on 16 vCPUs (AMD EPYC), summing to 1.9 min.", "r²SCAN+rVV10 single point with band energies, 3 runs (12 atoms, 324 k-points, spin-polarised): from 26 s (bands at 30 k-points) to 39 s (bands at 211 k-points) on 16 vCPUs (AMD EPYC), summing to 92 s.", "r²SCAN+rVV10 single point with density of states (12 atoms, 72 k-points, 576-point k-mesh for the density of states, spin-polarised): 27 s on 16 vCPUs (AMD EPYC).", "r²SCAN+rVV10+SOC single point with density of states (12 atoms, 72 k-points, 576-point k-mesh for the density of states): 96 s on 16 vCPUs (AMD EPYC).", "r²SCAN+rVV10+SOC single point with band energies (12 atoms, 72 k-points, bands at 15 k-points): 40 s on 16 vCPUs (AMD EPYC).", "Together these used 2.8 vCPU-hours."]}}